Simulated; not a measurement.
{"formula": "SrNi2Sn2", "space_group": "Fddd", "property": "orbital make-up of the electronic states", "method": {"name": "r²SCAN, with Löwdin's projections of the states", "program": "our DFT code", "known_error": "In our tests on 61 crystals, our DFT code and VASP agreed within 0.05 eV on a centre and 1 point on a share nine times in ten, but another choice of orbitals often changes a share by 10 to 60% of itself, and typically moves a centre by 0.1 eV, or by 0.3 for an early metal's d and 0.7 for a metal's p."}, "notes": ["Our DFT code projects the states on free atoms' orbitals, made orthogonal by Löwdin's method, and our own script averages over energy, so counts and shares are approximate.", "A shell's centre is the mean energy of the middle 80% of its filled states, over all its element's atoms, and its marks are the means around their 10% and 90% points. Its count includes its share of the bonds, so a formally empty shell has one too.", "Energies are from the Fermi level, and states are counted down to −12 eV, or −17 for Sn 5s and Sn 5p. A shell may have gaps between its marks, so its centre is a mean and needn't be a level. Weight in a distant band can pull a mark far out, and the centre too.", "Densities of states are of both spins, and are converged to about 5%, except beside narrow peaks and in dips. Those at the Fermi level are averaged over about 0.1 eV, so beside a steep edge they take in its tail.", "The rest of the states lies in shells that aren't named, such as most elements' outer s, or in no orbital, as between the atoms. Most metals' empty p shells aren't projected on, so their neighbours' counts and shares take in part of that weight.", "The empty d shell of Sr is projected on for the shares, and not for the counts.", "The d shell of Sr is wide enough to take in part of the neighbours' states, so its weight at the Fermi level can be too high.", "These states are calculated without spin–orbit coupling, which would split Sn 5p."], "caution": "The crystal's structure or ground state is in some doubt; see the notes after the results.", "values": {"filled_shells": {"Ni 3d": {"electrons_per_atom": 9.0, "centre_eV": -1.75, "lower_mark_eV": -2.9, "upper_mark_eV": -0.8}, "Sn 5s": {"electrons_per_atom": 1.6, "centre_eV": -7.63, "lower_mark_eV": -9.3, "upper_mark_eV": -3.3}, "Sn 5p": {"electrons_per_atom": 3.2, "centre_eV": -2.8, "lower_mark_eV": -5.4, "upper_mark_eV": -0.6}}, "states_at_the_fermi_level_per_eV_per_atom": 0.6, "mean_states_per_eV_per_atom_in_ranges_from_the_fermi_level": {"−1.5 to 0 eV": 1.16, "−0.3 to 0 eV": 0.67, "0 to 0.3 eV": 0.58, "0 to 1.5 eV": 0.45}, "shares_at_the_fermi_level_percent": {"Ni 3d": 43, "Sn 5p": 32, "Sr 4d": 15, "Sn 5s": 3, "the rest": 7}, "states_at_the_fermi_level_per_eV_per_atom_of_its_element": {"Sr 4d": 0.45, "Ni 3d": 0.65, "Sn 5s": 0.051, "Sn 5p": 0.48}}, "structure": {"origin_choice": 2, "cell": {"a": 5.927, "b": 11.227, "c": 13.056}, "sites": [["Sr", "8a", 0.125, 0.125, 0.125], ["Ni", "16g", 0.125, 0.125, 0.5246], ["Sn", "16f", 0.125, 0.4342, 0.125]], "relaxed_in": "r²SCAN", "starting_structure": "a calculated one from the Alexandria database"}, "ground_state": {"method": "r²SCAN", "program": "our DFT code", "energy_above_hull_meV_per_atom": 37, "magnetic_order": "none"}, "notes_on_the_results": {"notes": ["Within 1.5 eV of the Fermi level the density of states, per eV and atom and averaged over about 0.1 eV, is highest (3.69) at the lower end of that range. Within 1.5 eV of the Fermi level it is lowest (0.30) at the upper end of that range.", "The remaining notes are on the crystal's structure and ground state.", "Another structure of this formula, one from OQMD in space group P4/nmm, lies 14 meV per atom below the crystal."]}, "run_times": {"this_property": ["Our DFT code, r²SCAN single point with density of states, 2 runs (10 atoms, 7×7×7 k-mesh, 14×14×14 k-mesh for the density of states): 70 to 76 s each on 16 vCPUs (Intel Xeon).", "Of these, the runs added for the analysis of the shells (methods run: r²SCAN) used 19 vCPU-minutes.", "Of these, the runs added for the analysis of the Fermi level (methods run: r²SCAN) used 20 vCPU-minutes.", "A calculation may also rest on runs that weren't added for it."]}}